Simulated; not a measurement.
{"material": "amorphous Al₈₀Zr₂₀ oxide", "family": "silicate glasses and oxynitrides", "design": {"base": "Al", "second": "Zr", "second_percent": 20, "third": null, "third_percent": 0, "fourth": null, "fourth_percent": 0, "nitrogen": 0}, "nominal_atomic_percent": {"Al": 30.77, "O": 61.54, "Zr": 7.69}, "method": "One cell of this glass, which learned potentials quenched from the melt and DFT then relaxed. One cell's values scatter about the glass's. Springs kept the hot anions from pairing. So fast a quench leaves more disorder than a real glass has, and the composition may really crystallise or unmix. VASP then calculated the cells in r²SCAN+rVV10 at one k-point, without spin. A cell counts as relaxed if no force is over 0.15 eV/Å. A learned potential proposes how the ions follow a strain or a field, and directions in which it slides are pinned. That can leave one cell's modulus a fifth too high. The moduli are Voigt's averages, an upper bound. Neighbours are counted within 1.32 times the cation's usual distance to its three nearest anions, and their means are over the cations. The mean bond length averages each kind of bond's median. The formation energy is from the elements' crystals and molecules, whose runs had their own cutoff and k-meshes, with no correction. The electrons' responses are plain r²SCAN's. The spectrum is of independent electrons on a finer mesh, with the empty bands raised by HSE06's shift. Tauc's line is fitted where α is 30,000 to 200,000 per cm, and no gap is given where it ends well below the cells' lowest transitions. The index is at 633 nm, from ε∞ in a finite field, with that spectrum's dispersion.", "check_against_measurements": {"summary": "Against measurements on dense films and bulk glasses of oxides and oxynitrides, this method's mean error, and its root-mean-square error in a change, were: density 1% low and 5% (45 cases); Young's modulus 18% low and 21% (29 cases); index 1% high and 3% (34 cases); dielectric constant κ 3% low and 37% (76 cases); Tauc gap 13% low and 23% (31 cases, and 1 with no value). Over amorphous materials of all sorts, they were 1% high and 2% for 50 bond lengths, and 1% high and 13% for 53 coordination numbers. No formation energy or thermal conductivity was compared.", "properties": {"density": {"bar": "met", "least_change_taken_as_resolved": "12%"}, "Young's modulus": {"bar": "missed, with an error in a change of 21% (23% among films), against a bar of 11% and 64% for predicting no change", "least_change_taken_as_resolved": "26%"}, "refractive index": {"bar": "missed, with an error in a change of 4.1% among films, against a bar of 3.5% and 19% for predicting no change", "least_change_taken_as_resolved": "7%"}, "dielectric constant κ": {"bar": "missed, with an error in a change of 37% (45% among films), against a bar of 15% and 90% for predicting no change", "least_change_taken_as_resolved": "57%"}, "Tauc gap": {"bar": "missed, with an error in a change of 23%, against a bar of 9% and 39% for predicting no change", "least_change_taken_as_resolved": "26%"}, "mean bond length": {"bar": "missed, with an error in a change of 2.7% among films, against a bar of 2% and 22% for predicting no change", "least_change_taken_as_resolved": "4%"}, "mean coordination number": {"bar": "missed, with an error in a change of 13% (15% among films), against a bar of 10% and 69% for predicting no change", "least_change_taken_as_resolved": "17%"}}}, "atoms_in_the_cell": {"Al": 30, "O": 59, "Zr": 7}, "density_g_per_cm3": 3.768, "youngs_modulus_gpa": 145.205, "mean_coordination": 5.027, "mean_bond_length_angstrom": 1.884, "formation_energy_ev_per_atom": -3.321, "static_dielectric_constant": 11.24, "refractive_index": 1.797, "tauc_gap_ev": 5.668, "bulk_modulus_gpa": 142.25, "shear_modulus_gpa": 54.593, "electronic_dielectric_constant": 3.164, "hse06_gap_between_levels_at_gamma_ev": 5.62, "failures": [], "structure_from_the_learned_potential": {"cubic_cell_side_angstrom": 10.178, "positions_angstrom": {"Al": [[5.223, 6.134, 4.38], [0.42, 9.096, 2.439], [3.939, 7.055, 6.61], [7.45, 9.357, 5.729], [7.251, 6.208, 5.949], [1.682, 8.951, 5.447], [7.029, 3.431, 4.492], [7.364, 2.64, 9.556], [5.719, 3.202, 2.262], [10.052, 2.374, 10.014], [3.751, 2.259, 4.51], [1.589, 4.822, 8.445], [1.009, 4.022, 5.42], [8.972, 0.47, 8.11], [6.156, 9.003, 8.397], [3.656, 6.335, 9.089], [2.849, 5.131, 3.944], [3.746, 5.155, 1.371], [0.705, 3.872, 2.419], [4.489, 9.854, 5.881], [0.02, 6.773, 4.413], [4.106, 3.438, 9.387], [4.311, 8.288, 0.339], [8.104, 8.535, 0.164], [9.099, 3.757, 7.236], [9.336, 5.305, 0.067], [3.261, 9.669, 3.028], [5.959, 8.814, 3.012], [5.118, 1.096, 0.156], [2.326, 1.493, 1.479]], "O": [[9.702, 9.144, 0.782], [8.096, 6.669, 0.694], [2.667, 6.148, 7.64], [2.306, 4.56, 2.3], [1.121, 5.457, 4.323], [4.859, 3.877, 0.896], [5.658, 7.112, 5.887], [5.996, 9.703, 6.764], [0.435, 2.653, 6.54], [8.067, 7.821, 6.307], [9.946, 8.931, 8.175], [7.992, 5.453, 7.476], [4.945, 4.882, 8.566], [2.555, 10.125, 8.448], [8.505, 1.978, 0.636], [5.337, 2.744, 3.96], [0.915, 2.48, 1.278], [3.749, 1.282, 5.999], [6.068, 1.553, 1.59], [2.8, 4.987, 9.954], [9.758, 7.575, 2.943], [7.232, 9.584, 4.02], [7.641, 10.035, 9.124], [0.377, 3.086, 3.963], [4.405, 8.872, 1.956], [1.843, 8.834, 3.677], [6.321, 7.083, 3.263], [5.105, 9.641, 9.705], [2.642, 3.239, 8.184], [3.544, 6.329, 5.021], [4.831, 7.525, 8.283], [8.634, 5.972, 4.66], [7.079, 9.119, 1.538], [4.424, 5.294, 3.022], [3.075, 1.324, 3.093], [2.753, 3.633, 4.99], [4.833, 6.544, 0.469], [1.121, 0.393, 5.755], [6.29, 4.904, 5.164], [4.652, 9.555, 4.176], [9.798, 0.322, 3.201], [2.715, 7.778, 9.965], [7.092, 4.241, 2.757], [0.102, 3.983, 9.296], [0.359, 5.005, 6.919], [1.871, 9.933, 1.403], [9.649, 4.898, 1.758], [0.138, 6.449, 9.247], [3.503, 1.814, 0.242], [8.33, 3.253, 5.71], [0.367, 1.051, 8.961], [5.679, 2.291, 9.154], [8.486, 2.355, 8.238], [8.598, 0.363, 6.357], [7.875, 1.968, 3.727], [7.683, 4.372, 9.897], [0.56, 7.673, 5.815], [3.225, 8.686, 6.262], [7.311, 7.71, 8.881]], "Zr": [[1.253, 9.161, 9.579], [9.607, 7.057, 7.446], [8.01, 6.051, 2.67], [6.494, 5.873, 9.27], [9.568, 1.566, 4.938], [2.058, 1.468, 7.329], [7.998, 0.681, 2.231]]}}, "structure_relaxed_by_dft": {"cubic_cell_side_angstrom": 10.177, "positions_angstrom": {"Al": [[5.221, 6.132, 4.387], [0.423, 9.098, 2.432], [3.938, 7.054, 6.612], [7.449, 9.358, 5.73], [7.257, 6.204, 5.948], [1.685, 8.951, 5.446], [7.034, 3.428, 4.493], [7.362, 2.635, 9.552], [5.725, 3.197, 2.259], [10.046, 2.372, 10.01], [3.754, 2.26, 4.514], [1.586, 4.826, 8.448], [1.008, 4.019, 5.419], [8.973, 0.467, 8.108], [6.153, 9.003, 8.395], [3.657, 6.334, 9.09], [2.85, 5.133, 3.944], [3.745, 5.156, 1.376], [0.703, 3.869, 2.417], [4.489, 9.854, 5.882], [0.027, 6.774, 4.406], [4.1, 3.441, 9.388], [4.31, 8.289, 0.335], [8.104, 8.537, 0.161], [9.099, 3.758, 7.235], [9.342, 5.308, 0.066], [3.26, 9.673, 3.017], [5.951, 8.814, 3.015], [5.105, 1.094, 0.155], [2.32, 1.496, 1.481]], "O": [[9.708, 9.134, 0.774], [8.11, 6.672, 0.692], [2.66, 6.155, 7.644], [2.303, 4.56, 2.296], [1.121, 5.457, 4.323], [4.867, 3.883, 0.897], [5.661, 7.101, 5.903], [5.995, 9.701, 6.762], [0.434, 2.655, 6.54], [8.068, 7.824, 6.312], [9.945, 8.928, 8.169], [8.003, 5.449, 7.477], [4.94, 4.886, 8.569], [2.564, 10.124, 8.457], [8.5, 1.974, 0.633], [5.337, 2.749, 3.957], [0.909, 2.481, 1.275], [3.75, 1.279, 6.0], [6.054, 1.543, 1.593], [2.806, 4.979, 9.953], [9.761, 7.579, 2.937], [7.224, 9.588, 4.021], [7.644, 10.027, 9.121], [0.374, 3.086, 3.959], [4.41, 8.882, 1.949], [1.845, 8.834, 3.676], [6.313, 7.081, 3.266], [5.105, 9.641, 9.702], [2.642, 3.24, 8.18], [3.541, 6.33, 5.025], [4.822, 7.528, 8.284], [8.639, 5.979, 4.659], [7.08, 9.111, 1.541], [4.424, 5.293, 3.025], [3.068, 1.331, 3.097], [2.753, 3.633, 4.988], [4.824, 6.544, 0.473], [1.12, 0.389, 5.761], [6.302, 4.906, 5.156], [4.647, 9.556, 4.176], [9.793, 0.32, 3.192], [2.711, 7.774, 9.971], [7.097, 4.237, 2.751], [0.101, 3.983, 9.293], [0.36, 5.005, 6.912], [1.873, 9.933, 1.408], [9.649, 4.9, 1.758], [0.154, 6.443, 9.242], [3.497, 1.825, 0.246], [8.342, 3.26, 5.703], [0.362, 1.049, 8.956], [5.675, 2.289, 9.155], [8.489, 2.358, 8.24], [8.596, 0.367, 6.358], [7.863, 1.96, 3.735], [7.687, 4.372, 9.894], [0.556, 7.678, 5.808], [3.225, 8.687, 6.266], [7.298, 7.704, 8.888]], "Zr": [[1.251, 9.147, 9.577], [9.613, 7.053, 7.438], [8.008, 6.057, 2.671], [6.495, 5.868, 9.277], [9.562, 1.566, 4.936], [2.054, 1.462, 7.331], [7.992, 0.676, 2.234]]}}, "run_times": ["melt and quench on the learned potential PET-MAD-S 1.6, 3 runs (99 atoms): 5,628 to 5,799 s each on 4 vCPUs (Intel Xeon).", "r²SCAN+rVV10 relaxation in VASP, 6 runs (96 to 99 atoms): 187 to 523 s each on 16 vCPUs (AMD EPYC).", "r²SCAN response to a field in VASP, 4 runs (96 to 99 atoms): 640 to 1,398 s each on 16 vCPUs (AMD EPYC, Intel Xeon).", "r²SCAN+rVV10 force constants in VASP, 4 runs (96 to 99 atoms): 363 to 1,020 s each on 16 vCPUs (AMD EPYC, Intel Xeon).", "r²SCAN+rVV10 elastic constants in VASP, 6 runs (96 to 99 atoms): 525 to 881 s each on 16 vCPUs (AMD EPYC, Intel Xeon).", "HSE06 levels in VASP, 4 runs (96 to 99 atoms): 138 to 170 s each on 16 vCPUs (AMD EPYC).", "r²SCAN optical spectrum in VASP, 4 runs (96 to 99 atoms): 312 to 599 s each on 16 vCPUs (AMD EPYC).", "melt and quench on the learned potential PET-MAD-S 1.6 (with VASP's single points, to correct its pressure), 3 runs (96 atoms): 6,686 to 6,760 s each on 4 vCPUs (AMD EPYC)."]}